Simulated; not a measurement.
{"material": "amorphous Al₀.₉Si₀.₁O₁.₅₅ on monolayer MoS₂", "family": "amorphous insulators on monolayer channels", "design": {"channel": "MoS2", "host": "Al", "guest": "Si", "share": 0.1, "nitrogen": 0}, "what": "one periodic stack of amorphous Al₀.₉Si₀.₁O₁.₅₅ and monolayer MoS₂, with two interfaces", "formula": "Al48Mo12H8O86S24Si5", "method": "A stack is periodic, with one perfect trigonal prismatic sheet of 12 formula units between the two faces of a film of the insulator. The film was melted and quenched alone by the learned potential PET-MAD, with every mass set to 25 u, and four hydrogens on each face, which extra anions balance (two H₂O in an oxide). Restraints kept it within 21 Å, the anions apart, and each hydrogen on an anion near its face. That potential, with D3's dispersion, laid the sheet on the film and set the stack's height. Then r²SCAN+rVV10 relaxed its atoms for up to about eight steps at Γ, and r²SCAN at one other k-point lined up the sheet and the film's middle by the potentials at their atoms. The insulator's edges are medians over 6 cells of the glass alone, which PET-MAD quenched and r²SCAN relaxed. They are from PBE0 with 1/ε∞ of exact exchange, in one snapshot of PET-MAD's zero-point and 300 K vibrations. The sheet is cut from the 2H crystal, as r²SCAN+rVV10 relaxes that. Its edges are the free sheet's in HSE06, each moved as spin–orbit coupling moves r²SCAN's. The code is our DFT code, but for the crystal, the spin–orbit shifts and the glass's ε∞, which are VASP's.", "check_against_measurements": {"summary": "This method failed its check, against 20 barriers for holes by photoemission on MoS₂ and WS₂ of one or more layers. A change of insulator was 1.31 eV off (root mean square), where 0.5 was allowed and predicting no change gives 1.28. The values were 1.0 eV off, and the worst, one each of TiO₂ and ZnO, 2.5 eV. Three changes of channel on silica were 0.95 eV off, against 0.57. Six conduction edges by internal photoemission were from 0.4 eV too low to 1.4 eV too high. These figures are from before hydrogen was tethered to the anions in the melt. The channel's gap, which the barrier for electrons subtracts, is unchecked, as are the density, the permittivity and the bonds.", "properties": {}}, "caveats": ["The barriers rest on the dipoles of the film's faces, which the potential and the assumed amount of hydrogen set, and the standard errors leave that out. The potential feels no long-range field, and nothing keeps a film unpolarised. So a stack's barriers are for the film's middle, between faces whose own can differ by 2 eV. An insulator that is grown on a sheet may meet it quite differently, and its screening of the sheet's gap isn't included.", "A stack has a gap if r²SCAN gives it over 0.3 eV at its one k-point. The others are averaged in, and the mean is unsound if they are the majority.", "By our own rule, a cell is partly crystallised if its cations' strongest Bragg peak is over half a perfect crystal's. Glassy ones have 0.15 to 0.4 of it, and some lie between.", "The hybrid's gaps of these glasses can miss those of real films by about 2 eV either way. Silica's is 9.9 eV against a measured 8.9 (Afanas'ev and Stesmans, 2000).", "The quick quench leaves defects in some films, such as molecules of water, or silicon with under four anions."], "against_photoemission": "This very pair wasn't compared. In the check's Al₂O₃ on monolayer MoS₂, the insulator's conduction edge over the channel's valence edge is 0.31 eV above one group's measured value, and the barrier for holes is 0.61 eV below one group's measured value. In the check's Al₂O₃ on multilayer MoS₂, the barrier for holes is within 0.1 eV of the median of 2 series of measurements (whose values span 0.0 eV). This design may miss by another amount.", "this_stack": {"electron_barrier_ev": 1.592, "hole_barrier_ev": 3.823, "r2scan_gap_at_one_k_point_ev": 2.136}, "mean_of_all_stacks": {"electron_barrier_ev": 2.231, "hole_barrier_ev": 3.182, "percent_with_a_gap": 93.75}, "partly_crystallised": false, "strongest_bragg_peak_of_the_cations": 0.288, "closest_pair_across_without_hydrogen": {"atoms": "S–O", "angstrom": 2.96}, "hydrogens_on_no_anion": 0, "oxygens_with_two_or_more_hydrogens": 0, "silicons_with_under_four_anions": 0, "quench_ps": 14.4, "structure_from_learned_potential": {"lattice_angstrom": [[11.0, 0.0, 0.0], [-5.5, 9.526, 0.0], [0.0, 0.0, 26.674]], "sites_fractional": [["Mo", 0.1458, 0.6584, 0.0496], ["S", 0.8133, 0.3259, 0.9916], ["S", 0.8131, 0.3255, 0.1079], ["Mo", 0.311, 0.9906, 0.0487], ["S", 0.9791, 0.6585, 0.9917], ["S", 0.9798, 0.6585, 0.1083], ["Mo", 0.1451, 0.1586, 0.0497], ["S", 0.8125, 0.8231, 0.9925], ["S", 0.8127, 0.8252, 0.1088], ["Mo", 0.3126, 0.4921, 0.0495], ["S", 0.9795, 0.1594, 0.9917], ["S", 0.9799, 0.1596, 0.1083], ["Mo", 0.4786, 0.8244, 0.0497], ["S", 0.1456, 0.4919, 0.9913], ["S", 0.1462, 0.4925, 0.108], ["Mo", 0.4783, 0.3252, 0.0492], ["S", 0.1433, 0.991, 0.9913], ["S", 0.1459, 0.9923, 0.1078], ["Mo", 0.6459, 0.6584, 0.0504], ["S", 0.3113, 0.3248, 0.9912], ["S", 0.3121, 0.3253, 0.1078], ["Mo", 0.8131, 0.9916, 0.0502], ["S", 0.4806, 0.6591, 0.9916], ["S", 0.4787, 0.6589, 0.1081], ["Mo", 0.6457, 0.1591, 0.0496], ["S", 0.3124, 0.8237, 0.9909], ["S", 0.3124, 0.8257, 0.1076], ["Mo", 0.8132, 0.492, 0.05], ["S", 0.4792, 0.1586, 0.9907], ["S", 0.4757, 0.1576, 0.1065], ["Mo", 0.9786, 0.8243, 0.0502], ["S", 0.6468, 0.493, 0.9917], ["S", 0.6453, 0.4908, 0.1081], ["Mo", 0.9795, 0.3255, 0.0498], ["S", 0.6455, 0.9917, 0.992], ["S", 0.6451, 0.992, 0.1079], ["O", 0.4273, 0.1176, 0.4949], ["O", 0.8304, 0.559, 0.2462], ["O", 0.1857, 0.2553, 0.2937], ["O", 0.35, 0.6926, 0.8516], ["O", 0.2091, 0.8884, 0.4507], ["O", 0.6512, 0.3909, 0.5402], ["O", 0.3855, 0.3307, 0.352], ["O", 0.0832, 0.2074, 0.7862], ["Si", 0.9925, 0.2852, 0.8038], ["O", 0.2847, 0.3955, 0.6094], ["O", 0.9036, 0.1916, 0.2599], ["Al", 0.2715, 0.0205, 0.778], ["O", 0.6074, 0.1807, 0.1991], ["O", 0.3644, 0.6931, 0.4274], ["Al", 0.2906, 0.6767, 0.5582], ["O", 0.6769, 0.8697, 0.6175], ["Al", 0.6364, 0.7769, 0.5515], ["O", 0.2871, 0.8094, 0.3463], ["Al", 0.9758, 0.8918, 0.5455], ["Al", 0.816, 0.9365, 0.4707], ["O", 0.6086, 0.1377, 0.5789], ["Al", 0.541, 0.4415, 0.5067], ["Al", 0.0956, 0.9426, 0.6665], ["Al", 0.9675, 0.2924, 0.6841], ["O", 0.1045, 0.6063, 0.4133], ["O", 0.4022, 0.9637, 0.2535], ["Al", 0.4173, 0.9185, 0.7298], ["O", 0.2571, 0.4127, 0.4228], ["O", 0.8438, 0.7007, 0.3257], ["O", 0.9162, 0.2978, 0.7503], ["O", 0.081, 0.7923, 0.275], ["O", 0.0514, 0.2733, 0.362], ["Al", 0.4498, 0.8491, 0.8236], ["Al", 0.1689, 0.7814, 0.398], ["Al", 0.9975, 0.0159, 0.7766], ["Al", 0.5403, 0.1331, 0.4455], ["Al", 0.5296, 0.6141, 0.3283], ["O", 0.9725, 0.9158, 0.4796], ["Al", 0.2986, 0.9492, 0.5084], ["O", 0.8058, 0.478, 0.6195], ["O", 0.863, 0.1852, 0.8395], ["Al", 0.2629, 0.8977, 0.2929], ["O", 0.9646, 0.1637, 0.636], ["Al", 0.6042, 0.1229, 0.644], ["Al", 0.7571, 0.9257, 0.3546], ["O", 0.8323, 0.9538, 0.8007], ["O", 0.5338, 0.2321, 0.664], ["O", 0.4933, 0.8209, 0.761], ["O", 0.3249, 0.4994, 0.773], ["Al", 0.1622, 0.6628, 0.6666], ["O", 0.245, 0.5355, 0.5146], ["O", 0.6072, 0.518, 0.6322], ["O", 0.0164, 0.9588, 0.7192], ["O", 0.3069, 0.9968, 0.7125], ["O", 0.112, 0.9676, 0.8123], ["Al", 0.4745, 0.8357, 0.4673], ["O", 0.509, 0.9491, 0.6676], ["O", 0.5761, 0.7958, 0.3398], ["Al", 0.316, 0.3026, 0.4494], ["Al", 0.0005, 0.1683, 0.305], ["O", 0.3579, 0.8265, 0.5175], ["Si", 0.521, 0.1302, 0.252], ["Al", 0.9453, 0.4556, 0.5994], ["Al", 0.0635, 0.7464, 0.5851], ["O", 0.0913, 0.4333, 0.8275], ["O", 0.5981, 0.1183, 0.7554], ["Al", 0.9236, 0.4835, 0.4234], ["Al", 0.3097, 0.2011, 0.3021], ["Al", 0.7307, 0.5586, 0.5792], ["Al", 0.0126, 0.8775, 0.3189], ["O", 0.2244, 0.1246, 0.6513], ["O", 0.3967, 0.3675, 0.6969], ["O", 0.8789, 0.1195, 0.4606], ["O", 0.6345, 0.611, 0.5361], ["O", 0.0819, 0.6041, 0.5673], ["Al", 0.9058, 0.2218, 0.4021], ["O", 0.5052, 0.3849, 0.445], ["Al", 0.2408, 0.3739, 0.354], ["O", 0.0695, 0.2538, 0.5404], ["O", 0.4507, 0.6445, 0.6774], ["Al", 0.2586, 0.324, 0.7487], ["O", 0.1542, 0.903, 0.5499], ["Al", 0.2387, 0.3883, 0.5453], ["O", 0.3078, 0.4107, 0.8758], ["O", 0.6414, 0.1595, 0.2929], ["Al", 0.2023, 0.5286, 0.4479], ["Al", 0.6947, 0.2618, 0.3451], ["Al", 0.7976, 0.6875, 0.3937], ["O", 0.512, 0.9703, 0.4273], ["O", 0.3562, 0.3531, 0.515], ["O", 0.4625, 0.6966, 0.5748], ["O", 0.2065, 0.0164, 0.3141], ["O", 0.8483, 0.3431, 0.3813], ["O", 0.0006, 0.3894, 0.4577], ["Si", 0.6863, 0.2593, 0.5383], ["O", 0.8961, 0.7068, 0.5627], ["O", 0.0382, 0.4705, 0.6557], ["O", 0.2974, 0.7304, 0.6214], ["O", 0.139, 0.3133, 0.6988], ["O", 0.9867, 0.938, 0.6132], ["O", 0.4419, 0.218, 0.2629], ["Al", 0.272, 0.5177, 0.8388], ["Al", 0.7457, 0.2742, 0.7342], ["O", 0.6845, 0.4216, 0.3286], ["O", 0.7353, 0.4233, 0.7262], ["O", 0.2017, 0.1398, 0.4279], ["O", 0.8302, 0.9303, 0.5445], ["Si", 0.7752, 0.0127, 0.8449], ["Al", 0.3804, 0.6532, 0.7371], ["Al", 0.1559, 0.238, 0.6427], ["O", 0.7784, 0.0878, 0.3647], ["O", 0.8602, 0.3223, 0.5528], ["Al", 0.8584, 0.9903, 0.6115], ["O", 0.5608, 0.2276, 0.3894], ["O", 0.819, 0.9647, 0.8964], ["Al", 0.5541, 0.3906, 0.3811], ["O", 0.2607, 0.7134, 0.7206], ["O", 0.7943, 0.8489, 0.4084], ["O", 0.6018, 0.5771, 0.2769], ["O", 0.36, 0.936, 0.7985], ["Al", 0.4389, 0.4927, 0.6498], ["O", 0.7756, 0.2248, 0.6717], ["O", 0.0427, 0.8395, 0.3829], ["O", 0.348, 0.5626, 0.3358], ["O", 0.8327, 0.5734, 0.4281], ["O", 0.7008, 0.2264, 0.4806], ["Al", 0.6694, 0.4178, 0.6677], ["O", 0.3094, 0.1911, 0.7607], ["O", 0.6137, 0.9739, 0.8454], ["Si", 0.7334, 0.5596, 0.2924], ["O", 0.627, 0.8394, 0.4897], ["O", 0.6129, 0.5794, 0.3788], ["Al", 0.3701, 0.1871, 0.6951], ["Al", 0.1043, 0.9652, 0.4346], ["Al", 0.3982, 0.7366, 0.3625], ["O", 0.9235, 0.9776, 0.3186], ["Al", 0.4881, 0.7915, 0.6356], ["Al", 0.9411, 0.2595, 0.5056], ["O", 0.0867, 0.7733, 0.6507], ["H", 0.6949, 0.1803, 0.1996], ["H", 0.7851, 0.4981, 0.218], ["H", 0.8098, 0.1675, 0.27], ["H", 0.0191, 0.701, 0.2604], ["H", 0.4014, 0.4447, 0.8878], ["H", 0.7796, 0.9778, 0.9267], ["H", 0.6073, 0.0888, 0.7891], ["H", 0.0764, 0.8958, 0.8376]]}, "structure_after_r2scan": {"lattice_angstrom": [[11.0, 0.0, 0.0], [-5.5, 9.526, 0.0], [0.0, 0.0, 26.674]], "sites_fractional": [["Mo", 0.117, 0.5772, 0.0456], ["S", 0.7841, 0.2449, 0.9872], ["S", 0.7845, 0.2444, 0.1039], ["Mo", 0.283, 0.9102, 0.0452], ["S", 0.9502, 0.5777, 0.9872], ["S", 0.9508, 0.5779, 0.1044], ["Mo", 0.1176, 0.0782, 0.0462], ["S", 0.7832, 0.7443, 0.9874], ["S", 0.784, 0.7446, 0.1048], ["Mo", 0.2836, 0.4107, 0.0458], ["S", 0.952, 0.0788, 0.9879], ["S", 0.9509, 0.0781, 0.1048], ["Mo", 0.4496, 0.7436, 0.046], ["S", 0.1174, 0.4107, 0.9869], ["S", 0.1175, 0.4113, 0.1044], ["Mo", 0.4499, 0.2439, 0.046], ["S", 0.1162, 0.9112, 0.9871], ["S", 0.1171, 0.9104, 0.1043], ["Mo", 0.6173, 0.5779, 0.0462], ["S", 0.2838, 0.2443, 0.9873], ["S", 0.2841, 0.2446, 0.1048], ["Mo", 0.7843, 0.9113, 0.0462], ["S", 0.4508, 0.5775, 0.9875], ["S", 0.45, 0.5772, 0.1045], ["Mo", 0.6165, 0.0781, 0.0458], ["S", 0.2836, 0.7435, 0.9869], ["S", 0.2829, 0.7441, 0.1042], ["Mo", 0.7838, 0.4113, 0.0459], ["S", 0.4501, 0.0778, 0.987], ["S", 0.4478, 0.0755, 0.1037], ["Mo", 0.9498, 0.7441, 0.0458], ["S", 0.6168, 0.411, 0.9875], ["S", 0.6169, 0.4108, 0.1045], ["Mo", 0.9511, 0.2447, 0.0459], ["S", 0.6159, 0.9105, 0.988], ["S", 0.6168, 0.9113, 0.1045], ["O", 0.4367, 0.1365, 0.4957], ["O", 0.8402, 0.5837, 0.2479], ["O", 0.1962, 0.2789, 0.2961], ["O", 0.3537, 0.715, 0.8496], ["O", 0.217, 0.9084, 0.4529], ["O", 0.6602, 0.4101, 0.5408], ["O", 0.3946, 0.3526, 0.3548], ["O", 0.091, 0.2278, 0.7883], ["Si", 0.9965, 0.3018, 0.8057], ["O", 0.2939, 0.4181, 0.6111], ["O", 0.9215, 0.221, 0.261], ["Al", 0.246, 0.0225, 0.7716], ["O", 0.6013, 0.2045, 0.1976], ["O", 0.3751, 0.7121, 0.4295], ["Al", 0.2987, 0.6953, 0.5592], ["O", 0.6843, 0.8857, 0.6195], ["Al", 0.6461, 0.7964, 0.5533], ["O", 0.2951, 0.8301, 0.3487], ["Al", 0.9866, 0.9132, 0.5487], ["Al", 0.8266, 0.9571, 0.4732], ["O", 0.6162, 0.1554, 0.5791], ["Al", 0.5506, 0.4614, 0.5074], ["Al", 0.121, 0.9635, 0.6692], ["Al", 0.9709, 0.3062, 0.6863], ["O", 0.1149, 0.6273, 0.4164], ["O", 0.4139, 0.9884, 0.2568], ["Al", 0.4133, 0.9315, 0.7276], ["O", 0.2667, 0.4328, 0.4245], ["O", 0.8526, 0.725, 0.3275], ["O", 0.9162, 0.3079, 0.7523], ["O", 0.0911, 0.8156, 0.2776], ["O", 0.0601, 0.2945, 0.3642], ["Al", 0.4465, 0.8726, 0.8212], ["Al", 0.1777, 0.8017, 0.4004], ["Al", 0.0023, 0.036, 0.7797], ["Al", 0.5473, 0.1511, 0.4453], ["Al", 0.5383, 0.636, 0.3303], ["O", 0.9829, 0.9374, 0.4825], ["Al", 0.3076, 0.969, 0.5103], ["O", 0.8141, 0.4965, 0.62], ["O", 0.8733, 0.2004, 0.8438], ["Al", 0.2731, 0.921, 0.2953], ["O", 0.9688, 0.1787, 0.6385], ["Al", 0.6106, 0.1414, 0.6443], ["Al", 0.7671, 0.9494, 0.357], ["O", 0.8292, 0.9829, 0.7922], ["O", 0.5416, 0.2525, 0.6638], ["O", 0.4965, 0.8423, 0.7602], ["O", 0.3297, 0.5179, 0.7737], ["Al", 0.1664, 0.6748, 0.6667], ["O", 0.2524, 0.554, 0.516], ["O", 0.6158, 0.5375, 0.6329], ["O", 0.0562, 0.9793, 0.7277], ["O", 0.3016, 0.0088, 0.7059], ["O", 0.1093, 0.9874, 0.818], ["Al", 0.4844, 0.8555, 0.4692], ["O", 0.5123, 0.9668, 0.6667], ["O", 0.5865, 0.8181, 0.3421], ["Al", 0.3267, 0.3226, 0.4498], ["Al", 0.0113, 0.1919, 0.3069], ["O", 0.3666, 0.846, 0.5189], ["Si", 0.5302, 0.1556, 0.2528], ["Al", 0.9511, 0.4703, 0.6], ["Al", 0.0694, 0.762, 0.5861], ["O", 0.0931, 0.4544, 0.8269], ["O", 0.5951, 0.1394, 0.7538], ["Al", 0.9333, 0.5044, 0.4256], ["Al", 0.319, 0.2239, 0.3048], ["Al", 0.7395, 0.5778, 0.58], ["Al", 0.0222, 0.9006, 0.3212], ["O", 0.2338, 0.1488, 0.6501], ["O", 0.4059, 0.3894, 0.6984], ["O", 0.8884, 0.1393, 0.4627], ["O", 0.6427, 0.63, 0.5371], ["O", 0.0878, 0.6198, 0.5684], ["Al", 0.9148, 0.2448, 0.4044], ["O", 0.516, 0.4037, 0.446], ["Al", 0.2494, 0.3957, 0.3557], ["O", 0.0803, 0.2734, 0.5434], ["O", 0.4602, 0.6645, 0.6788], ["Al", 0.2651, 0.3414, 0.7498], ["O", 0.1636, 0.9215, 0.5524], ["Al", 0.25, 0.4087, 0.5469], ["O", 0.3077, 0.4317, 0.8765], ["O", 0.659, 0.1912, 0.2907], ["Al", 0.2123, 0.5486, 0.4494], ["Al", 0.7071, 0.2838, 0.3455], ["Al", 0.8068, 0.7092, 0.3955], ["O", 0.5176, 0.9869, 0.428], ["O", 0.3661, 0.3736, 0.5156], ["O", 0.4715, 0.7173, 0.5753], ["O", 0.2163, 0.0393, 0.3168], ["O", 0.8595, 0.3672, 0.3825], ["O", 0.0095, 0.4068, 0.4589], ["Si", 0.6922, 0.2765, 0.538], ["O", 0.9039, 0.7264, 0.5638], ["O", 0.043, 0.4838, 0.6566], ["O", 0.3035, 0.7433, 0.6226], ["O", 0.144, 0.3293, 0.7002], ["O", 0.9956, 0.9539, 0.6177], ["O", 0.4523, 0.2431, 0.2663], ["Al", 0.2739, 0.5387, 0.8385], ["Al", 0.7493, 0.2923, 0.7351], ["O", 0.6968, 0.4457, 0.3304], ["O", 0.7453, 0.4443, 0.7263], ["O", 0.2096, 0.1594, 0.4294], ["O", 0.84, 0.9493, 0.5475], ["Si", 0.7696, 0.0282, 0.8403], ["Al", 0.3878, 0.672, 0.7381], ["Al", 0.1614, 0.2582, 0.6429], ["O", 0.7856, 0.1109, 0.3669], ["O", 0.8667, 0.3383, 0.5532], ["Al", 0.8661, 0.0047, 0.6147], ["O", 0.5701, 0.2465, 0.389], ["O", 0.7958, 0.9489, 0.8871], ["Al", 0.5653, 0.4118, 0.382], ["O", 0.2661, 0.7296, 0.7204], ["O", 0.8054, 0.8716, 0.4104], ["O", 0.61, 0.5982, 0.2791], ["O", 0.3483, 0.9486, 0.7926], ["Al", 0.4486, 0.5133, 0.6511], ["O", 0.7807, 0.2424, 0.6726], ["O", 0.0514, 0.8598, 0.3849], ["O", 0.3571, 0.585, 0.3381], ["O", 0.8436, 0.5958, 0.4298], ["O", 0.7075, 0.246, 0.4802], ["Al", 0.679, 0.4382, 0.6682], ["O", 0.3135, 0.2049, 0.7591], ["O", 0.6121, 0.0037, 0.8411], ["Si", 0.7433, 0.5833, 0.2942], ["O", 0.6381, 0.8615, 0.4915], ["O", 0.6226, 0.601, 0.3804], ["Al", 0.3785, 0.2101, 0.6943], ["Al", 0.1124, 0.9851, 0.4368], ["Al", 0.4094, 0.7606, 0.3651], ["O", 0.9333, 0.0014, 0.3207], ["Al", 0.4953, 0.8091, 0.6363], ["Al", 0.9527, 0.2785, 0.5077], ["O", 0.0935, 0.7867, 0.6514], ["H", 0.689, 0.2067, 0.1925], ["H", 0.7981, 0.5208, 0.22], ["H", 0.8253, 0.1965, 0.2671], ["H", 0.03, 0.7257, 0.2618], ["H", 0.399, 0.4683, 0.8913], ["H", 0.7384, 0.933, 0.9164], ["H", 0.6006, 0.1123, 0.7883], ["H", 0.1101, 0.9702, 0.8534]]}, "definitions": "The barrier for holes is the channel's valence edge less the insulator's, and that for electrons is the insulator's conduction edge less the channel's. By our own rule, the glass's valence edge passes over one filled level for every 20 anions, which in oxides usually puts it 0.2 to 0.7 eV under the highest, and with nitrogen can put it further. Its conduction edge passes over up to as many empty levels that are spread over fewer than ten atoms.", "run_times": ["r²SCAN and HSE06 on the channel in our DFT code, 2 runs (3 to 12 atoms): 8 to 30 s each on 16 vCPUs (AMD EPYC, Intel Xeon).", "melt, quench and vibrations of the glass with PET-MAD, 6 runs (125 atoms): 2,697 to 4,099 s each on 4 vCPUs (AMD EPYC).", "r²SCAN relaxation of the glass in our DFT code, 6 runs (125 atoms): 99 to 333 s each on 16 vCPUs (AMD EPYC, Intel Xeon).", "levels of the glass in our DFT code, once with HSE06 and twice with dielectric-dependent PBE0, 6 runs (125 atoms): 133 to 356 s each on 16 vCPUs (AMD EPYC, Intel Xeon).", "melt and quench of the film with PET-MAD, 16 runs (147 atoms): 881 to 2,013 s each on 4 vCPUs (Intel Xeon).", "relaxation of the sheet on the film with PET-MAD and D3, 16 runs (183 atoms): 422 to 798 s each on 4 vCPUs (AMD EPYC).", "r²SCAN+rVV10 relaxation of the stack in our DFT code, 16 runs (183 atoms): 65 to 716 s each on 16 vCPUs (AMD EPYC, Intel Xeon)."]}